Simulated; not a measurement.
{"formula": "TaCrMn", "space_group": "Imma", "property": "magnetic moments under pressure", "method": {"name": "r²SCAN, from cells of slightly less and more volume with the shape and atoms relaxed, at 0 K", "program": "dft", "known_error": "In our tests of r²SCAN on three strongly magnetic metals, the net moment's fall with pressure was within 12% of the measured one in two of them, but three times too small in YFe₂, and in 29 crystals whose d ln m/d ln V was 1 or more, another meta-GGA found no magnetic order in half, and typically differed by a factor of two in the rest."}, "notes": ["r²SCAN can give V, Cr or Mn moments that are too large, or that the real metal lacks, and may then make it far too soft. In one test, on ten metals in which a third or more of the atoms were of those elements and had at least 1 μB, three bulk moduli were 24 to 43% below the measured ones, and the rest within 18%.", "The values leave out spin–orbit coupling.", "The remaining notes are on the crystal's structure and ground state.", "r²SCAN puts the magnetic metals Cr, Fe and Co too low in energy beside many of their compounds, so one that has been made can seem unstable, most of all where that element is among its competing phases.", "r²SCAN can give a metal moments that are too large, or that the real one lacks, and can choose the wrong order."], "caution": "The crystal's structure or ground state is in some doubt; see the notes after the results.", "values": {"log_moment_slope_with_log_volume": 4.1, "hydrostatic_bulk_modulus_GPa": 187}, "structure": {"cell": {"a": 4.811, "b": 4.978, "c": 6.856}, "sites": [["Ta", "4e", 0, 0.25, 0.6246], ["Cr", "4c", 0.25, 0.25, 0.25], ["Mn", "4a", 0, 0, 0]], "relaxed_in": "r²SCAN", "starting_structure": "a calculated one from the Alexandria database"}, "ground_state": {"method": "r²SCAN", "program": "dft", "energy_above_hull_meV_per_atom": 90, "magnetic_order": "antiferromagnetic"}, "notes_on_the_results": {"notes": ["With 2% less and more volume (steps of 0.02 in ln V), and the shape and atoms relaxed, in the same magnetic order, the pressure changes by +3.95 and −3.54 GPa, which is a bulk modulus of 187 GPa. Each 1% of volume changes a by 0.37%, b by 0.32% and c by 0.30%.", "The integral of the spin density's size, which is 1.04 μB per atom, changes by −8.30% when squeezed and by +8.08% when stretched, so d ln m/d ln V is 4.10.", "The remaining notes are on the crystal's structure and ground state.", "In its magnetic order, a distortion strains the crystal by up to 0.2%, which is averaged out in the structure that is given."]}, "run_times": {"this_property": ["r²SCAN relaxation in a fixed cell, 9 runs (12 atoms, 500 k-points, spin-polarised): from 42 s (1 step) to 67 s (3 steps) on 16 vCPUs (AMD EPYC), summing to 7.8 min."]}}